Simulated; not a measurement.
{"formula": "LaInCl4", "space_group": "Pnma", "property": "relaxed structure and formation energy", "method": {"name": "r²SCAN+rVV10", "program": "dft"}, "notes": ["A learned potential took the relaxation's first steps, and DFT finished it. No distortion of lower symmetry was looked for, except any that an order of spins or orbitals brings, so the crystal may be unstable against one.", "The hull is built from a list of measured and predicted phases of these elements, in the same method. Most of those were relaxed by a learned potential and then loosely by DFT, which in a few left the potential's cell as it was.", "A label such as Cl1 counts that element's sites, in the structure's order.", "The formation energy is relative to double hcp La, fcc In and Cl₂ molecules.", "Our list of phases has no other structure of this formula, so none was compared.", "The gap of a halide in r²SCAN+rVV10 is typically 25 to 35% too narrow, by our tests."], "values": {"formation_energy_eV_per_atom": -2.247, "energy_above_hull_meV_per_atom": 3, "cohesive_energy_eV_per_atom": 4.27, "band_gap_eV": 2.52, "gap_is_direct": false, "least_direct_gap_eV": 2.54, "density_g_per_cm3": 4.12, "volume_Å3_per_atom": 26.56, "magnetic_order": "none", "dimensions_of_bonding": 3, "is_polar": false, "nearest_neighbours_Å": {"La–Cl": 2.89, "In–Cl": 3.05}, "neighbours": {"La": "9 Cl at 2.89 to 3.04 Å [LaCl₉ tricapped trigonal prism]", "In": "7 Cl at 3.05 to 3.24 Å", "Cl1": "3 La (2 at 2.99 and 1 at 3.04 Å)", "Cl2": "2 La at 2.89 Å and 2 In at 3.05 and 3.24 Å", "Cl3": "1 La at 2.94 Å and 4 In (2 at 3.16 and 2 at 3.20 Å)", "Cl4": "3 La (2 at 2.95 and 1 at 3.02 Å) and 1 In at 3.17 Å"}, "lowest_mixture_of_other_formulas": [{"formula": "LaCl3", "space_group": "P6_3/m", "share_of_atoms": 0.667, "formation_energy_eV_per_atom": -2.871, "structure_is_from": "the Materials Project"}, {"formula": "In7Cl9", "space_group": "Pa-3", "share_of_atoms": 0.296, "formation_energy_eV_per_atom": -1.137, "structure_is_from": "the Materials Project"}, {"formula": "In", "share_of_atoms": 0.037}], "energy_above_that_mixture_meV_per_atom": 3}, "structure": {"cell": {"a": 7.692, "b": 4.335, "c": 19.118}, "sites": [["La", "4c", 0.2486, 0.25, 0.0603], ["In", "4c", 0.2889, 0.25, 0.7921], ["Cl", "4c", 0.3569, 0.25, 0.461], ["Cl", "4c", 0.4036, 0.25, 0.6394], ["Cl", "4c", 0.4129, 0.25, 0.1991], ["Cl", "4c", 0.4914, 0.25, 0.9363]], "relaxed_in": "r²SCAN+rVV10", "before_relaxation": {"source": "a guess, made by putting other elements into another crystal's structure, and relaxing or resizing it with learned potentials", "space_group": "Pnma", "cell": {"a": 7.66, "b": 4.375, "c": 19.503}, "sites": [["La", "4c", 0.2473, 0.25, 0.0591], ["In", "4c", 0.2995, 0.25, 0.7887], ["Cl", "4c", 0.3568, 0.25, 0.4626], ["Cl", "4c", 0.4079, 0.25, 0.6374], ["Cl", "4c", 0.4098, 0.25, 0.1967], ["Cl", "4c", 0.4899, 0.25, 0.9364]]}}, "notes_on_the_results": {"notes": ["Through its 9 Cl, La shares faces with 2 La, edges with 4 La and 4 In, and corners with 3 In. Through its 7 Cl, In shares faces with 2 In, edges with 4 La and 2 In, and corners with 3 La and 4 In.", "No moments survive from a start with parallel spins.", "The band gap is indirect, from the zone-boundary point k = (0, 0.5, 0) to a point near k = (0, 0.37, 0). At their nearest, the two edges' k-points lie 0.19 Å⁻¹ apart. The least direct gap lies at the zone-boundary point k = (0, 0.5, 0.5). Here k is in the reciprocal axes of the conventional cell."], "on_the_method": {"known_error": "On compounds with a large volume per atom in our tests, it missed measured formation enthalpies by 0.06 eV per atom and volumes by 1.7% on average. Its competing phases and elements may have used any of our builds. Put on one zero, their energies agreed within 0.13 meV per atom in nine of ten, but about one magnetic run in fifty ended in another state."}}, "run_times": {"relaxation_and_ground_state": ["The learned potential PET-MAD, first guess at the structure, which DFT may not use (24 atoms): 16 s on 4 vCPUs (AMD EPYC).", "r²SCAN+rVV10 single point (24 atoms, 18 k-points, spin-polarised): 12 s on 16 vCPUs (Intel Xeon).", "r²SCAN+rVV10 relaxation, 2 runs (24 atoms): 19 s (18 k-points, 7 steps) and 27 s (64 k-points, 2 steps) on 16 vCPUs (Intel Xeon).", "r²SCAN+rVV10 single point with band energies, 3 runs (24 atoms, 18 k-points): from 13 s (bands at 28 k-points) to 20 s (bands at 43 k-points) on 16 vCPUs (Intel Xeon), summing to 46 s.", "Together these used 29 vCPU-minutes."]}}